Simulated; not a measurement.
{"formula": "SrLaCoRuO6", "space_group": "Pc", "property": "relaxed structure and formation energy", "method": {"name": "r²SCAN+U (U = 2.3 eV on Co)", "program": "dft", "known_error": "On oxides and halides with a U in our tests, it missed measured formation enthalpies by 0.03 eV per atom and volumes by 1% on average. Its competing phases and elements may have used one too. Put on one zero, their energies agreed within 0.13 meV per atom in nine of ten, but about one magnetic run in fifty ended in another state."}, "notes": ["A learned potential took the relaxation's first steps, and DFT finished it. No distortion of lower symmetry was looked for, except any that an order of spins or orbitals brings, so the crystal may be unstable against one.", "The hull is built from a list of measured and predicted phases of these elements, in the same method. Most of those were relaxed by a learned potential and then loosely by DFT, which in a few left the potential's cell as it was.", "The energies of the metals with a U, and of O₂, F₂ and Cl₂, each have a shift that is fitted to measured formation enthalpies.", "A label such as O1 counts that element's sites, in the structure's order.", "Our list of phases has no other structure of this formula, so none was compared.", "The relaxed crystal is itself among the listed phases, one from the Materials Project.", "Its gap is called direct or indirect in the zone of the magnetic cell, which is twice as large as the crystal's primitive cell and folds its bands.", "The calculation leaves out spin–orbit coupling, which is strong on Ru, and can change or remove the moments, and with them the order and any gap.", "r²SCAN+U can choose the wrong magnetic order, or give one to a crystal that really has none."], "caution": "Some of these results are doubtful; see the notes after them.", "values": {"formation_energy_eV_per_atom": -2.411, "energy_above_hull_meV_per_atom": 0, "band_gap_eV": 1.29, "gap_is_direct": true, "least_direct_gap_eV": 1.29, "density_g_per_cm3": 6.49, "volume_Å3_per_atom": 12.34, "magnetic_order": "antiferromagnetic", "kind_of_order_is_decided_in_this_method": true, "net_moment_μB_per_formula_unit": 0.0, "dimensions_of_bonding": 3, "is_polar": true, "nearest_neighbours_Å": {"Ru–O": 1.94, "Co–O": 2.06, "La–O": 2.41, "Sr–O": 2.49}, "neighbours": {"Sr": "10 O at 2.49 to 3.12 Å [2 more O at 3.25 to 3.26 Å]", "La": "10 O (8 at 2.41 to 2.78 and 2 at 3.14 to 3.21 Å) [2 more O at 3.37 Å]", "Co": "6 O at 2.06 to 2.09 Å [CoO₆ octahedron]", "Ru": "6 O (1 at 1.94, 2 at 1.95 and 3 at 1.96 Å) [RuO₆ octahedron]", "O1 and O3": "1 Ru at 1.95 to 1.96 Å, 1 Co at 2.08 Å (Ru–O–Co 155°), 1 La at 2.45 to 2.46 Å and 2 Sr at 2.70 to 2.78 Å", "O2 and O6": "1 Ru at 1.95 to 1.96 Å, 1 Co at 2.08 to 2.09 Å (Ru–O–Co 159 to 160°), 1 Sr at 2.52 Å and 2 La at 2.63 to 2.78 Å", "O4": "1 Ru at 1.94 Å, 1 Co at 2.06 Å (Ru–O–Co 160°), 1 Sr at 2.49 Å and 2 La at 2.53 and 3.14 Å", "O5": "1 Ru at 1.96 Å, 1 Co at 2.07 Å (Ru–O–Co 154°), 1 La at 2.41 Å and 2 Sr at 2.61 and 3.09 Å"}, "shortest_distances_of_other_pairs_Å": {"La–Ru": 3.26, "La–Co": 3.27, "Sr–Co": 3.27, "Sr–Ru": 3.28, "Sr–La": 3.88, "Co–Ru": 3.93}, "lowest_mixture_of_other_formulas": [{"formula": "Sr3CoRu2O9", "space_group": "P-3m1", "share_of_atoms": 0.5, "formation_energy_eV_per_atom": -2.175, "structure_is_from": "Alexandria"}, {"formula": "La4Co3RuO12", "space_group": "P-1", "share_of_atoms": 0.333, "formation_energy_eV_per_atom": -2.603, "structure_is_by_analogy": true}, {"formula": "La2CoRuO6", "space_group": "P2_1/c", "share_of_atoms": 0.167, "formation_energy_eV_per_atom": -2.604, "structure_is_from": "the Materials Project"}], "energy_above_that_mixture_meV_per_atom": -22}, "structure": {"cell": {"a": 5.584, "b": 5.616, "c": 9.657, "beta": 125.42}, "sites": [["Sr", "2a", 0, 0.2181, 0], ["La", "2a", 0.4858, 0.2894, 0.4994], ["Co", "2a", 0.2447, 0.2471, 0.7489], ["Ru", "2a", 0.746, 0.2483, 0.2501], ["O", "2a", 0.0642, 0.0451, 0.2898], ["O", "2a", 0.4392, 0.464, 0.2153], ["O", "2a", 0.5031, 0.0309, 0.7107], ["O", "2a", 0.5632, 0.2652, 0.0071], ["O", "2a", 0.9073, 0.2392, 0.4927], ["O", "2a", 0.9931, 0.4787, 0.7859]], "relaxed_in": "r²SCAN+U (U = 2.3 eV on Co)", "before_relaxation": {"source": "a calculated one from the Alexandria database", "space_group": "Pc", "cell": {"a": 5.611, "b": 5.677, "c": 9.719, "beta": 125.07}, "sites": [["Sr", "2a", 0, 0.2118, 0], ["La", "2a", 0.481, 0.2956, 0.4975], ["Co", "2a", 0.2426, 0.2468, 0.7494], ["Ru", "2a", 0.743, 0.2493, 0.2495], ["O", "2a", 0.0693, 0.0498, 0.2899], ["O", "2a", 0.4303, 0.4599, 0.2144], ["O", "2a", 0.5034, 0.0368, 0.7079], ["O", "2a", 0.5628, 0.2708, 0.0048], ["O", "2a", 0.9053, 0.2371, 0.4941], ["O", "2a", 0.9898, 0.4736, 0.7869]]}}, "notes_on_the_results": {"notes": ["Through its 10 O, Sr shares faces with 2 La, 2 Co and 2 Ru, edges with 4 La, 2 Co and 2 Ru, and corners with 8 Sr. Through its 10 O, La shares faces with 2 Sr, 2 Co and 2 Ru, edges with 4 Sr, 2 Co and 2 Ru, and corners with 8 La. Through its 6 O, Co shares faces with 2 Sr and 2 La, edges with 2 Sr and 2 La, and corners with 6 Ru. Through its 6 O, Ru shares faces with 2 Sr and 2 La, edges with 2 Sr and 2 La, and corners with 6 Co.", "The formation energy is relative to fcc Sr (ferromagnetic in r²SCAN, unlike the real metal; the moments lower that metal by about 8 meV per Sr atom), double hcp La, Co's fitted energy, hcp Ru and O₂'s fitted energy.", "Occupations of the d shells' natural orbitals, out of 1 for each spin, with U = 2.3 eV on Co: Co, majority 1.00 × 2, 0.99, 0.98 × 2 and minority 0.98, 0.97, 0.13, 0.12, 0.05.", "The electrons with a U may settle in several states, and this is the lowest that a search found in this cell.", "The crystal has moments on Ru, which has no U, and in our tests on such compounds the gap in r²SCAN+U was typically a third of HSE06's."]}, "run_times": {"relaxation_and_ground_state": ["The learned potential PET-OMat, first guess at the structure, which DFT may not use (20 atoms): 12 s on 4 vCPUs (Intel Xeon).", "r²SCAN+U single point, 4 runs (20 atoms): from 28 s (72 k-points, light settings) to 1.9 min (36 k-points, spin-polarised) on 4 vCPUs (AMD EPYC), summing to 4.3 min.", "r²SCAN+U single point, 27 runs (spin-polarised): from 18 s (40 atoms, 12 k-points, light settings) to 2.2 min (40 atoms, 80 k-points) on 16 vCPUs, summing to 19 min.", "r²SCAN+U search for the lowest filling of the orbitals, 2 runs (spin-polarised, light settings): 72 s (40 atoms, 9 k-points) and 9.6 min (20 atoms, 12 k-points) on 4 vCPUs (AMD EPYC).", "r²SCAN+U relaxation, 5 runs: from 27 s (20 atoms, 72 k-points, 7 steps) to 79 s (40 atoms, 16 k-points, spin-polarised, 5 steps) on 16 vCPUs (AMD EPYC), summing to 4.3 min.", "r²SCAN+U single point with band energies, 2 runs (40 atoms, 80 k-points, spin-polarised): 65 s (bands at 5 k-points) and 2.5 min (bands at 67 k-points) on 16 vCPUs (AMD EPYC).", "Together these used 8.1 vCPU-hours."]}}